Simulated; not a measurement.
{"formula": "TiTaB", "space_group": "Cmcm", "property": "Bader charges", "method": {"name": "r²SCAN, with Bader's analysis of the density", "program": "our DFT code", "known_error": "In our tests on over 100 crystals, our DFT code's and VASP's mean charges of an element differed by 0.01 e in the median, and by about 0.3 e at most, in perchlorates, where our DFT code's match a calculation with all the electrons."}, "notes": ["A Bader charge is not an oxidation state: in a salt it's usually smaller, and in an alloy it also counts how the atoms share the space.", "Our own script averages the atoms' charges, and gives any maximum of the density on a bond between two like atoms of a non-metal or metalloid to those atoms.", "Electrons between the atoms, as in an electride, count as an atom's unless the density has a maximum there.", "The values leave out spin–orbit coupling."], "values": {"mean_charges_e": {"Ti": 1.36, "Ta": -0.16, "B": -1.2}, "mean_basin_volumes_Å3": {"Ti": 9.5, "Ta": 19.1, "B": 10.8}}, "structure": {"cell": {"a": 3.293, "b": 15.553, "c": 3.075}, "sites": [["Ti", "4c", 0, 0.0799, 0.25], ["Ta", "4c", 0, 0.3047, 0.25], ["B", "4c", 0, 0.4693, 0.25]], "relaxed_in": "r²SCAN", "starting_structure": "a calculated one from the Alexandria database"}, "ground_state": {"method": "r²SCAN", "program": "our DFT code", "energy_above_hull_meV_per_atom": 73, "magnetic_order": "none"}, "run_times": {"this_property": ["Our DFT code, r²SCAN single point with Bader charges (6 atoms, 1,200 k-points): 21 s on 4 vCPUs (AMD EPYC)."]}}